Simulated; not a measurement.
{"film": "amorphous In–Ga oxide (In:Ga = 2:1)", "defect": "one H in an oxygen vacancy", "method": "Plane-wave PAW DFT in VASP 6.6.1, with the potentials In_d, Ga_d_GW, Zn, O and H, at 450 eV, in a periodic amorphous cell of about 72 metal atoms, made self-consistent at the one k-point (¼, ¼, ¼). Each run begins with a rough one in PBEsol, which in a charged cell gives a BRMIX warning, as it starts from neutral atoms. Every run is a single point at a structure that r²SCAN relaxed in our DFT code, in a cell that a learned potential had quenched. A defect's structure is a minimum from a search about one site. It needn't be the lowest there, nor its charge the stable one. The cell has one defect for about 100 O, and a uniform background cancels any charge. Its O are matched to the perfect film's by the least movement, which also names any vacant site, and a distance from the defect is from the nearest of that site and its H. r²SCAN and LAK are meta-GGAs, and HSE06 is a screened hybrid. A shift is a core electron's binding energy, as XPS sees it, less its element's mean in the perfect cell. An initial-state shift has no hole, and is that of the depth of r²SCAN's 1s level, for the metals too. A shift with the hole comes from the cost in total energy of taking an electron from one atom's O 1s, In 3d, Ga 2p or Zn 2p shell and out of the cell, while the valence electrons relax, without spin, and the atoms and the other core electrons are held. That cost less the 1s level's depth is set against its mean over eight O, or two atoms of that metal, drawn at random from the perfect cell, and the difference is added to the initial-state shift. A defect's cell is aligned with the perfect one on the levels of the half of the atoms that lie furthest from the defect. The atoms described are any hydroxyl's O, the nearest metal to any H on metal and, where electrons are trapped, the nearby metal or pair of metals whose spheres gain most s electrons in r²SCAN. Beside an H, those must also match the metals that hold the electrons in our DFT code. If that leaves no O or no metal, the most changed one is added, which is that within 4 Å whose 1s level the defect moves most, up or down. In, Ga and Zn count as bonded to O within 2.65, 2.35 and 2.5 Å, and to H within 2.45, 2.2 and 2.25, and H to O within 1.3.", "film's_making": "The film is modelled by 8 cubic, periodic and stoichiometric cells of 180 atoms, with no surface and no hydrogen of their own. A learned potential cooled each from a melt, at 10 K/ps from 1,900 to 700 K, at no pressure. r²SCAN relaxed the cells to zero pressure, though a cube keeps a shear stress of about 1 GPa, and aged them: it put a vacancy (neutral, and +2) or a proton at each O, or a hydride beside each metal atom, relaxed, undid that and relaxed again, and kept any form that was over 0.04 eV lower with no O–O or metal–metal bond. A wider search can still find lower ones. A sputtered or ALD film isn't made so, and its structure may differ.", "known_errors": "An initial-state shift can have the wrong sign beside a defect: in our first 450 or so defects, r²SCAN's hole added 0.4 to 1.0 eV at a hydroxyl, and took 0.3 to 1.0 eV from a metal with trapped electrons, 0.2 ± 0.1 from a hydride's metal and 0.1 ± 0.2 from an O beside a vacancy. Beside a charged defect that was alone, with no free carriers, the shifts would be roughly 0.2 eV higher for each positive charge and lower for each negative one, which can be 100% of them, and that isn't added. The few drawn atoms leave the zero of the shifts with a hole unsure by about 0.04 eV, or 8% of a shift of 0.5 eV. In five defects' cells, a cutoff of 600 eV or four k-points moved r²SCAN's shifts by at most 0.01 eV, or 2% of their mean size. Between gases, such shifts were within about 5% of those of PySCF with all electrons, though each metal had only two or three gases. No larger cell was tried, and no second code has repeated a film.", "lab_check": "Against hydroxyls' measured O 1s shifts in eight crystalline hydroxides and oxyhydroxides, r²SCAN's were 14% (0.16 eV) off on average, mostly too small, which passes our bar of 25%. LAK's and HSE06's were 12% off. In amorphous InGaZnO₄, ZnGa₂O₄ and ZnAl₂O₄, seven separations of O 1s from a metal's line, less the same in that metal's own oxide, were 92% (0.23 eV) off in r²SCAN, which misses that bar, though the sources themselves scatter by 0.1 to 0.3 eV. The shifts of metal–metal bonds in GaSe and InSe had the right sign and were 33% too small, but are too few for a test. No shift at a vacancy or a hydride was checked.", "series": "XPS shifts: single H atoms in oxygen vacancies in amorphous In–Ga oxide (In:Ga = 2:1)", "cell": {"name": "cell 4, site 85", "atoms_with_no_defect": "In48 Ga24 O108", "side_Å": 13.19, "film's_density_g/cm³": 6.44}, "charge": "+1", "hydrogen_is": "H on metal", "metals_about_the_vacant_site_in_the_perfect_film": "In2Ga2", "atoms_within_4_Å_of_the_defect_or_described_below,_by_their_numbers_in_this_cell,_xyz_in_Å": "the vacant site: 0.23 0.21 -0.09; H 179: 0.00 0.00 0.00; Ga 50: -0.82 -1.29 -0.85; In 19: -1.34 1.51 -0.01; In 47: 1.56 -0.96 1.16; O 178: 2.60 0.15 -0.38; O 89: -1.83 0.21 -1.62; Ga 60: 1.79 1.57 -1.41; O 111: 0.66 -2.48 -0.14; O 123: 0.28 2.64 -1.11; O 116: -0.12 -1.51 2.22; O 104: 1.85 0.90 2.32; O 98: -2.69 0.45 1.24; O 161: -2.20 -2.06 0.13; O 152: 1.40 0.48 -2.91; O 87: -0.42 3.01 1.33; O 150: -0.65 -2.28 -2.40; O 162: 2.73 2.76 0.01; Ga 62: 1.19 3.74 0.52; In 44: 0.41 2.31 3.13; In 8: 3.71 1.35 1.17; In 46: -0.18 -3.54 1.61; Ga 53: -3.71 -1.02 0.67", "atoms": [{"line": "O 1s of atom 178", "is": "the most changed O within 4 Å", "neighbours_(and_how_many_O_each_metal_has)": "Ga at 1.93 Å (5 O), In at 2.16 Å (5 O), In at 2.20 Å (6 O), In at 2.25 Å (5 O)", "from_the_defect_Å": 2.39, "in_the_perfect_film": "Ga at 1.96 Å (5 O), In at 2.11 Å (6 O), In at 2.16 Å (6 O), In at 2.19 Å (6 O)", "moved_from_there_Å": 0.25, "initial-state_shift_in_r²SCAN_eV": 0.47, "of_which_the_change_from_the_perfect_film_eV": 0.3, "shift_with_the_hole_eV": {"r²SCAN": 0.45, "LAK": 0.46, "HSE06": 0.46}}, {"line": "Ga 2p of atom 50", "is": "the nearest metal to an H on metal", "neighbours": "O at 1.84, 1.86, 1.96 and 2.03 Å; H at 1.75 Å; nearest metal In at 2.97 Å", "from_the_defect_Å": 1.75, "in_the_perfect_film": "O at 1.85, 1.88, 1.92, 1.98 and 2.06 Å; nearest metal In at 2.99 Å", "moved_from_there_Å": 0.07, "initial-state_shift_in_r²SCAN_eV": 0.06, "of_which_the_change_from_the_perfect_film_eV": 0.27, "shift_with_the_hole_eV": {"r²SCAN": -0.04, "LAK": -0.08, "HSE06": -0.07}}], "other_atoms_within_4_Å": {"columns": "the atom (and its neighbours), its distance from the defect in Å, its initial-state shift in r²SCAN, and the change in that from the perfect film, in eV", "rows": ["In 19 (5 O and 1 H, was 6 O) 2.02 -0.05 0.40", "In 47 (5 O and 1 H, was 6 O) 2.16 0.09 0.26", "O 89 (In2Ga) 2.45 -0.22 0.26", "Ga 60 (5 O) 2.46 0.27 0.10", "O 111 (In3Ga) 2.57 0.31 0.24", "O 123 (In2Ga2) 2.64 0.23 0.30", "O 116 (In3) 2.69 -0.51 0.15", "O 104 (In3Ga) 2.99 0.33 0.20", "O 98 (In2Ga) 2.99 -0.59 0.08", "O 161 (InGa2) 3.02 0.01 0.06", "O 152 (InGa2) 3.06 0.03 -0.09", "O 87 (In3Ga) 3.21 0.70 0.19", "O 150 (In2Ga) 3.37 -0.25 0.00", "O 162 (In2Ga2) 3.57 0.42 -0.19", "Ga 62 (5 O) 3.71 0.57 0.09", "In 44 (6 O) 3.85 -0.16 0.05", "In 8 (5 O, was 6 O) 3.88 0.43 -0.11", "In 46 (6 O) 3.89 0.02 0.01", "Ga 53 (5 O) 3.91 -0.07 0.05"]}, "initial-state_shifts_in_r²SCAN_of_the_cell's_107_O": {"mean_change_from_the_perfect_film_of_the_12_within_4_Å_eV": 0.13, "greatest_eV": {"here": 0.77, "at_the_same_sites_in_the_perfect_film": 0.6}, "number_over_+0.8_eV": {"here": 0, "at_the_same_sites_in_the_perfect_film": 0}}, "rough_addition_to_the_shifts_beside_the_defect_if_it_were_alone,_with_no_background_or_free_carriers,_as_a_point_charge_in_the_film's_calculated_static_permittivity_eV": 0.17, "mean_seconds_for_one_hole_on_16_vCPUs,_with_the_last_two_starting_from_r²SCAN's_orbitals": {"the start in PBEsol": 254, "r²SCAN": 392, "LAK": 654, "HSE06": 2322}, "run_times": ["r²SCAN ground state, with core levels and field gradients, in VASP, 2 runs (180 atoms): 1,001 to 1,107 s each on 16 vCPUs (AMD EPYC).", "single points with a core hole in r²SCAN, then LAK, then HSE06, in VASP, 2 runs (180 atoms): 3,421 to 3,823 s each on 16 vCPUs (AMD EPYC).", "LAK ground state, with core levels and field gradients, in VASP (180 atoms): 1,064 s on 16 vCPUs (Intel Xeon).", "HSE06 ground state, with core levels and field gradients, in VASP (180 atoms): 2,577 s on 16 vCPUs (AMD EPYC)."]}